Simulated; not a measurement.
{"formula": "AcWO4F", "space_group": "C2/m", "property": "electric field gradients and quadrupole couplings", "method": {"name": "r²SCAN", "program": "dft", "known_error": "In our tests on 74 crystals, 83 quadrupole couplings of various elements lay typically 10% from the measured ones, and within 25% four times in five, though small ones can be far off."}, "notes": ["The gradients are for atoms at rest. Vzz is the tensor's principal value of largest size. A coupling is the size of eQVzz/h, for the isotope's tabulated quadrupole moment Q (Stone, IAEA, INDC(NDS)-0833, 2021). A site's number counts its element's sites in the structure's order.", "Spin–orbit coupling is left out, which can move the gradients at and beside W. In our tests it moved some heavy elements' by next to nothing, and Bi's in Bi₂Se₃ by over half.", "We haven't compared a gradient at Ac and W with measurement, so the known error doesn't cover it.", "The remaining notes are on the crystal's structure and ground state.", "In a wide-gap oxide of Ti, V, Nb, Ta, Mo or W, the gap in r²SCAN is typically 0 to 15% below the measured edge of absorption, by our tests."], "caution": "Some of these results are doubtful; see the notes after them.", "values": {"sites": {"Ac": {"Vzz_1e21_V_per_m2": -20.3, "asymmetry": 0.13}, "W": {"Vzz_1e21_V_per_m2": 15.5, "asymmetry": 0.36}, "O1": {"Vzz_1e21_V_per_m2": -1.85, "asymmetry": 0.56, "Vzz_axis": "at 90° to its shortest bond (to W)", "isotope": "17O", "quadrupole_coupling_size_MHz": 1.14, "highest_NQR_line_MHz": 0.326}, "O2": {"Vzz_1e21_V_per_m2": -1.68, "asymmetry": 0.72, "Vzz_axis": "along c", "isotope": "17O", "quadrupole_coupling_size_MHz": 1.04, "highest_NQR_line_MHz": 0.289}, "O3": {"Vzz_1e21_V_per_m2": -2.47, "asymmetry": 0.84, "Vzz_axis": "at 88° to its shortest bond (to W)", "isotope": "17O", "quadrupole_coupling_size_MHz": 1.53, "highest_NQR_line_MHz": 0.415}, "F": {"Vzz_1e21_V_per_m2": -1.69, "asymmetry": 0.7}}}, "structure": {"cell": {"a": 10.264, "b": 7.9, "c": 7.334, "beta": 107.5}, "sites": [["Ac", "4i", 0.2069, 0, 0.1184], ["W", "4i", 0.3515, 0, 0.7297], ["O", "4i", 0.2711, 0, 0.4808], ["O", "4i", 0.4695, 0, 0.2215], ["O", "8j", 0.2008, 0.3228, 0.1565], ["F", "4i", 0.0157, 0, 0.8267]], "relaxed_in": "r²SCAN", "starting_structure": "a calculated one from the Alexandria database"}, "ground_state": {"method": "r²SCAN", "program": "dft", "energy_above_hull_meV_per_atom": 49, "magnetic_order": "none"}, "notes_on_the_results": {"notes": ["By Löwdin's projections, O1's p orbital along the axis of Vzz holds 1.66 electrons, and the two across it 1.59 each on average; O2's p orbital along the axis of Vzz holds 1.66 electrons, and the two across it 1.59 each on average; O3's p orbital along the axis of Vzz holds 1.67 electrons, and the two across it 1.59 each on average. These counts move charge from anions to cations, so they compare only between sites with like neighbours, and to about 0.03 electron. In our tests an imbalance of under 0.2 electron followed the gradient poorly.", "Where the asymmetry is near 1, Vzz's sign and axis say little."]}, "run_times": {"this_property": ["r²SCAN single point with electric field gradients (14 atoms, 144 k-points): 58 s on 4 vCPUs (Intel Xeon).", "r²SCAN single point (14 atoms, 144 k-points): 67 s on 4 vCPUs (Intel Xeon).", "Together these used 8.3 vCPU-minutes."]}}